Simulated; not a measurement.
{"series": "H that takes the H off one passivated site (at H116, a dangling bond on Ge, backed by three Ge) in a stack of Al₂O₃ on Ge(001), by that H", "what_changes": "that H", "about": "These values are gathered from the members' own records, and the series may have further members that aren't given here. A pair of members is compared in the methods that have both. The methods disagree on it if two put it in opposite orders, each by more than any stated margin, and it's otherwise too close to tell if one is within that margin. Signs are counted likewise. A percentage is null where the mean size is within the margin. Agreement between methods doesn't show that they're right.", "quantities": [{"quantity": "the barrier from the start, in eV", "methods_and_checks": ["Plane-wave PAW DFT, with waves that fade out about a cutoff of 510 eV and end at 561, the one k-point (¼, ¼, ¼) and 0.01 eV of Gaussian smearing. A learned potential proposed each route, and r²SCAN and HSE06 each relaxed its ends and its elastic band, unless a member's note says otherwise. The other hybrids are single points on HSE06's path, and the other functionals on r²SCAN's. Each member has its own lowest route, so the partner atoms can differ, as well as what the series changes. A route has a start and an end. Each is this route's own local minimum, with the reactants or the products side by side, and their lowest form can lie well under it. A site alone was relaxed once from the clean stack's structure, with no search for lower forms. Against 10 measured activation energies of H₂'s reaction with dangling bonds and of the H's loss, with zero-point terms, HSE06 was 0.35 eV off on average (16% of their size). That missed our marks, but beat predicting no change between like cases. The others' mean misses were: HISS 0.36 eV (17%), r²SCAN 0.39 eV (18%). At the Si and Ge of a channel, its barriers counted from H₂ in the gas were on average 0.33 eV too low (21%), and its energies to free an H atom 0.48 eV too high (18%). Some of the measured barriers count from H₂ dissolved in the oxide, which could move that first error by 0.1 eV (6%) either way. Those are all in Si, SiGe, SiC or SiO₂, and no other material's, passivant's or step's energy was checked. For Al₂O₃ on Ge(001), the HSE06 barrier for holes from Ge into amorphous Al₂O₃, as a mean over its interfaces, is 0.90 eV (28%) under one laboratory's measurement. "], "members": [{"member": "H in a bond of the channel, with the charge +1", "note": "The step is Ge–H + H in a bond of the channel → bare Ge + H₂, in a cell of charge +1. In HSE06 and r²SCAN the program warned that an end may lie above its minimum, which would make the barrier from it too low. In HSE06 the path from the start has to climb at least 3.53 eV out of a well past the top, which is more than its barrier. So no rate is given that way. In HSE06 the path passes a well of at least 3.53 eV, so it is more than one step, and only one of its tops was climbed. In HSE06 the path dips at least 0.14 eV under its start on that side of the top, so the barrier from that dip is higher. In HSE06 the path dips at least 3.53 eV under its end on that side of the top, so the barrier from that dip is higher. In r²SCAN the path from the start has to climb at least 2.29 eV out of a well past the top, which is more than its barrier. So no rate is given that way. In r²SCAN the path passes a well of at least 2.29 eV, so it is more than one step, and only one of its tops was climbed. In r²SCAN the path dips at least 0.33 eV under its start on that side of the top, so the barrier from that dip is higher. In r²SCAN the path dips at least 2.29 eV under its end on that side of the top, so the barrier from that dip is higher. In r²SCAN another route's start, with the reactants placed otherwise, lies 0.25 eV under this one's, so the barrier from there is that much higher.", "HSE06": 0.74, "HISS": 0.9, "r²SCAN": 0.72}, {"member": "H in a bond of the channel, with the charge −1", "note": "The step is Ge–H + H in a bond of the channel → bare Ge + H₂, in a cell of charge −1. In HSE06 and r²SCAN H244 starts on Ge1 alone, and not midway in a bond. In r²SCAN another route's end, with the products placed otherwise, lies 0.16 eV under this one's, so the barrier from there is that much higher. The two paths differ in whether Ge1–Ge10 changes, so some of the functionals' spread may come from that.", "HSE06": 0.65, "HISS": 0.84, "r²SCAN": 0.54}, {"member": "a proton on an anion", "note": "The step is Ge–H + H on an anion → bare Ge + H₂, in a cell of charge +1. In HSE06 the end reacted as it relaxed, so it was relaxed again with Ge6–H243 and O219–H244 held apart, at about a learned potential's distance. It is no minimum, and energies that count from it depend on that distance. In HSE06 and r²SCAN the program warned that the band's barrier is doubtful. In HSE06 and r²SCAN no point of the path is higher than its end, which stands for the top. In HSE06 the path dips at least 0.06 eV under its start on that side of the top, so the barrier from that dip is higher. In r²SCAN another route's start, with the reactants placed otherwise, lies 0.24 eV under this one's, so the barrier from there is that much higher.", "HSE06": 2.11, "HISS": 2.34, "r²SCAN": 1.89}], "agreement": {"margin": 0.05, "all methods": {"on_each_member's_sign": {"agree": 3, "disagree": 0}, "on_each_pair's_order": {"agree": 3, "disagree": 0}}, "HISS against HSE06": {"on_each_member's_sign": {"agree": 3, "disagree": 0}, "on_each_pair's_order": {"agree": 3, "disagree": 0}, "mean_difference": 0.193, "mean_absolute_difference_as_percent_of_the_mean_size": 16.6, "mean_absolute_difference_in_changes_between_members_as_percent_of_their_mean_size": 4.8}, "r²SCAN against HSE06": {"on_each_member's_sign": {"agree": 3, "disagree": 0}, "on_each_pair's_order": {"agree": 3, "disagree": 0}, "mean_difference": -0.117, "mean_absolute_difference_as_percent_of_the_mean_size": 10.0, "mean_absolute_difference_in_changes_between_members_as_percent_of_their_mean_size": 13.7}}}, {"quantity": "the reverse barrier, in eV", "methods_and_checks": ["Plane-wave PAW DFT, with waves that fade out about a cutoff of 510 eV and end at 561, the one k-point (¼, ¼, ¼) and 0.01 eV of Gaussian smearing. A learned potential proposed each route, and r²SCAN and HSE06 each relaxed its ends and its elastic band, unless a member's note says otherwise. The other hybrids are single points on HSE06's path, and the other functionals on r²SCAN's. Each member has its own lowest route, so the partner atoms can differ, as well as what the series changes. A route has a start and an end. Each is this route's own local minimum, with the reactants or the products side by side, and their lowest form can lie well under it. A site alone was relaxed once from the clean stack's structure, with no search for lower forms. Against 10 measured activation energies of H₂'s reaction with dangling bonds and of the H's loss, with zero-point terms, HSE06 was 0.35 eV off on average (16% of their size). That missed our marks, but beat predicting no change between like cases. The others' mean misses were: HISS 0.36 eV (17%), r²SCAN 0.39 eV (18%). At the Si and Ge of a channel, its barriers counted from H₂ in the gas were on average 0.33 eV too low (21%), and its energies to free an H atom 0.48 eV too high (18%). Some of the measured barriers count from H₂ dissolved in the oxide, which could move that first error by 0.1 eV (6%) either way. Those are all in Si, SiGe, SiC or SiO₂, and no other material's, passivant's or step's energy was checked. For Al₂O₃ on Ge(001), the HSE06 barrier for holes from Ge into amorphous Al₂O₃, as a mean over its interfaces, is 0.90 eV (28%) under one laboratory's measurement. "], "members": [{"member": "H in a bond of the channel, with the charge −1", "note": "The step is Ge–H + H in a bond of the channel → bare Ge + H₂, in a cell of charge −1. In HSE06 and r²SCAN H244 starts on Ge1 alone, and not midway in a bond. In r²SCAN another route's end, with the products placed otherwise, lies 0.16 eV under this one's, so the barrier from there is that much higher. The two paths differ in whether Ge1–Ge10 changes, so some of the functionals' spread may come from that.", "HSE06": 1.18, "HISS": 1.26, "r²SCAN": 1.1}, {"member": "a proton on an anion", "note": "The step is Ge–H + H on an anion → bare Ge + H₂, in a cell of charge +1. In HSE06 the end reacted as it relaxed, so it was relaxed again with Ge6–H243 and O219–H244 held apart, at about a learned potential's distance. It is no minimum, and energies that count from it depend on that distance. In HSE06 and r²SCAN the program warned that the band's barrier is doubtful. In HSE06 and r²SCAN no point of the path is higher than its end, which stands for the top. In HSE06 the path dips at least 0.06 eV under its start on that side of the top, so the barrier from that dip is higher. In r²SCAN another route's start, with the reactants placed otherwise, lies 0.24 eV under this one's, so the barrier from there is that much higher.", "HSE06": 0.0, "HISS": 0.0, "r²SCAN": 0.0}], "agreement": {"margin": 0.05, "all methods": {"on_each_member's_sign": {"agree": 1, "disagree": 0, "too_close_to_tell": 1}, "on_each_pair's_order": {"agree": 1, "disagree": 0}}, "HISS against HSE06": {"on_each_member's_sign": {"agree": 1, "disagree": 0, "too_close_to_tell": 1}, "on_each_pair's_order": {"agree": 1, "disagree": 0}, "mean_difference": 0.04, "mean_absolute_difference_as_percent_of_the_mean_size": 6.8, "mean_absolute_difference_in_changes_between_members_as_percent_of_their_mean_size": 6.8}, "r²SCAN against HSE06": {"on_each_member's_sign": {"agree": 1, "disagree": 0, "too_close_to_tell": 1}, "on_each_pair's_order": {"agree": 1, "disagree": 0}, "mean_difference": -0.04, "mean_absolute_difference_as_percent_of_the_mean_size": 6.8, "mean_absolute_difference_in_changes_between_members_as_percent_of_their_mean_size": 6.8}}}, {"quantity": "the reaction energy, in eV", "methods_and_checks": ["Plane-wave PAW DFT, with waves that fade out about a cutoff of 510 eV and end at 561, the one k-point (¼, ¼, ¼) and 0.01 eV of Gaussian smearing. A learned potential proposed each route, and r²SCAN and HSE06 each relaxed its ends and its elastic band, unless a member's note says otherwise. The other hybrids are single points on HSE06's path, and the other functionals on r²SCAN's. Each member has its own lowest route, so the partner atoms can differ, as well as what the series changes. A route has a start and an end. Each is this route's own local minimum, with the reactants or the products side by side, and their lowest form can lie well under it. A site alone was relaxed once from the clean stack's structure, with no search for lower forms. Against 10 measured activation energies of H₂'s reaction with dangling bonds and of the H's loss, with zero-point terms, HSE06 was 0.35 eV off on average (16% of their size). That missed our marks, but beat predicting no change between like cases. The others' mean misses were: HISS 0.36 eV (17%), r²SCAN 0.39 eV (18%). At the Si and Ge of a channel, its barriers counted from H₂ in the gas were on average 0.33 eV too low (21%), and its energies to free an H atom 0.48 eV too high (18%). Some of the measured barriers count from H₂ dissolved in the oxide, which could move that first error by 0.1 eV (6%) either way. Those are all in Si, SiGe, SiC or SiO₂, and no other material's, passivant's or step's energy was checked. For Al₂O₃ on Ge(001), the HSE06 barrier for holes from Ge into amorphous Al₂O₃, as a mean over its interfaces, is 0.90 eV (28%) under one laboratory's measurement. "], "members": [{"member": "H in a bond of the channel, with the charge −1", "note": "The step is Ge–H + H in a bond of the channel → bare Ge + H₂, in a cell of charge −1. In HSE06 and r²SCAN H244 starts on Ge1 alone, and not midway in a bond. In r²SCAN another route's end, with the products placed otherwise, lies 0.16 eV under this one's, so the barrier from there is that much higher. The two paths differ in whether Ge1–Ge10 changes, so some of the functionals' spread may come from that.", "HSE06": -0.53, "HISS": -0.42, "r²SCAN": -0.56}, {"member": "a proton on an anion", "note": "The step is Ge–H + H on an anion → bare Ge + H₂, in a cell of charge +1. In HSE06 the end reacted as it relaxed, so it was relaxed again with Ge6–H243 and O219–H244 held apart, at about a learned potential's distance. It is no minimum, and energies that count from it depend on that distance. In HSE06 and r²SCAN the program warned that the band's barrier is doubtful. In HSE06 and r²SCAN no point of the path is higher than its end, which stands for the top. In HSE06 the path dips at least 0.06 eV under its start on that side of the top, so the barrier from that dip is higher. In r²SCAN another route's start, with the reactants placed otherwise, lies 0.24 eV under this one's, so the barrier from there is that much higher.", "HSE06": 2.11, "HISS": 2.34, "r²SCAN": 1.89}], "agreement": {"margin": 0.05, "all methods": {"on_each_member's_sign": {"agree": 2, "disagree": 0}, "on_each_pair's_order": {"agree": 1, "disagree": 0}}, "HISS against HSE06": {"on_each_member's_sign": {"agree": 2, "disagree": 0}, "on_each_pair's_order": {"agree": 1, "disagree": 0}, "mean_difference": 0.17, "mean_absolute_difference_as_percent_of_the_mean_size": 12.9, "mean_absolute_difference_in_changes_between_members_as_percent_of_their_mean_size": 4.5}, "r²SCAN against HSE06": {"on_each_member's_sign": {"agree": 2, "disagree": 0}, "on_each_pair's_order": {"agree": 1, "disagree": 0}, "mean_difference": -0.125, "mean_absolute_difference_as_percent_of_the_mean_size": 9.5, "mean_absolute_difference_in_changes_between_members_as_percent_of_their_mean_size": 7.2}}}]}